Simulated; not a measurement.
{"formula": "CeAgGe", "space_group": "P6_3mc", "property": "band gap", "method": {"name": "HSE06, without phonons or spin–orbit coupling", "program": "dft", "known_error": "In our tests HSE06 closed several narrow gaps, of up to 0.3 eV, and an optical one of 0.75 eV. A zero can also be false where the real crystal has a lower symmetry."}, "notes": ["The remaining notes are on the crystal's structure and ground state.", "r²SCAN leaves the 4f electron of trivalent Ce at the Fermi level, which can make an insulator a metal. A partly filled 4f shell has several states in r²SCAN, and a calculation can end in one that is up to 0.1 eV per atom above the lowest.", "r²SCAN can choose the wrong magnetic order, or give one to a crystal that really has none."], "structure": {"cell": {"a": 4.55, "c": 7.745}, "sites": [["Ce", "2a", 0, 0, 0], ["Ag", "2b", "1/3", "2/3", 0.2291], ["Ge", "2b", "1/3", "2/3", 0.7869]], "relaxed_in": "r²SCAN", "starting_structure": "a measured one from the Crystallography Open Database"}, "values": {"band_gap_eV": 0.0}, "ground_state": {"method": "r²SCAN", "program": "dft", "energy_above_hull_meV_per_atom": 0, "band_gap_eV": 0.1, "magnetic_order": "antiferromagnetic"}, "notes_on_the_results": {"notes": ["The valence and conduction bands overlap, by at least 0.30 eV."]}, "run_times": {"this_property": ["HSE06 single point with band energies, 2 runs (12 atoms, 45 k-points, bands at 10 k-points, spin-polarised): 11 to 13 min each on 16 vCPUs (AMD EPYC).", "PBEsol+U single point, 2 runs (12 atoms, 8 k-points, spin-polarised): 16 to 26 s each on 4 vCPUs (AMD EPYC).", "PBEsol+U search for the lowest filling of the orbitals (12 atoms, 8 k-points, spin-polarised, light settings): 90 s on 4 vCPUs (AMD EPYC).", "Together these used 6.4 vCPU-hours."]}}